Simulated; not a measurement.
{"formula": "C16H6F10N2", "space_group": "P-1", "property": "band gap", "method": {"name": "HSE06, without phonons or spin–orbit coupling, but for the values that name the coupling", "program": "dft", "known_error": ""}, "notes": ["Coordinates of k are in the reciprocal axes of the conventional cell."], "structure": {"cell": {"a": 6.114, "b": 7.449, "c": 8.252, "alpha": 91.69, "beta": 107.78, "gamma": 98.97}, "sites": [["C", "2i", 0.0033, 0.4321, 0.0651], ["C", "2i", 0.1966, 0.8312, 0.8623], ["C", "2i", 0.2095, 0.4574, 0.2219], ["C", "2i", 0.2053, 0.7945, 0.6973], ["C", "2i", 0.2418, 0.015, 0.9227], ["C", "2i", 0.2524, 0.9332, 0.5977], ["C", "2i", 0.2827, 0.1545, 0.8234], ["C", "2i", 0.2894, 0.1137, 0.6603], ["H", "2i", 0.2154, 0.3345, 0.2896], ["H", "2i", 0.2025, 0.5701, 0.307], ["H", "2i", 0.3689, 0.4938, 0.1886], ["N", "2i", 0.1714, 0.6994, 0.9735], ["F", "2i", 0.1743, 0.6222, 0.6335], ["F", "2i", 0.2415, 0.0584, 0.0808], ["F", "2i", 0.2583, 0.8938, 0.4403], ["F", "2i", 0.3131, 0.3277, 0.8831], ["F", "2i", 0.3273, 0.2476, 0.5637]], "relaxed_in": "r²SCAN+rVV10", "starting_structure": "a measured one from the Crystallography Open Database"}, "values": {"band_gap_eV": 3.46, "gap_type": "indirect", "valence_top_at": "zone-boundary point k = (0.5, 0, −0.5)", "conduction_bottom_at": "Γ", "least_direct_gap_eV": 3.57, "least_direct_gap_at": "zone-boundary point k = (0.5, 0, −0.5)", "band_gap_with_spin_orbit_eV": 3.46}, "ground_state": {"method": "r²SCAN+rVV10", "program": "dft", "energy_above_hull_meV_per_atom": 363, "band_gap_eV": 2.53, "magnetic_order": "none"}, "notes_on_the_results": {"notes": ["Spin–orbit coupling doesn't change the gap in r²SCAN on this structure, and so is taken not to change HSE06's.", "The remaining notes are on the crystal's structure and ground state.", "Its volume ends 6% smaller than in the measured structure from which it began. The calculation leaves out thermal and zero-point expansion."]}, "run_times": {"this_property": ["HSE06 single point with band energies (34 atoms, 36 k-points, bands at 7 k-points): 27 s on 16 vCPUs (AMD EPYC).", "r²SCAN single point, 2 runs (34 atoms): 7 s (36 k-points) and 15 s (120 k-points) on 16 vCPUs (AMD EPYC).", "r²SCAN single point with band energies, 3 runs (34 atoms, 36 k-points): from 7 s (bands at 31 k-points) to 17 s (bands at 144 k-points) on 16 vCPUs (AMD EPYC), summing to 32 s.", "r²SCAN+SOC single point with band energies (34 atoms, 36 k-points, with a search for the band edges over many further k-points): 20 s on 16 vCPUs (AMD EPYC).", "Together these used 27 vCPU-minutes.", "Of these, the runs added for a study of the band edges with spin–orbit coupling (methods run: r²SCAN, r²SCAN+SOC) used 20 vCPU-minutes.", "A calculation may also rest on runs that weren't added for it."]}}